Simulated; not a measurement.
{"formula": "SrLaAgTe2S", "space_group": "Cmcm", "property": "effective masses", "method": {"name": "r²SCAN+rVV10 without spin–orbit coupling or phonons, as the bare bands' conductivity masses, averaged over each edge's carriers at 300 K", "program": "The DFT code and BoltzTraP2 26.3.1", "known_error": "In our tests against HSE06 with spin–orbit coupling, r²SCAN's mean masses were 8% off for the electrons of 12 semiconductors and 13% off for the holes of nine, which were mostly too light."}, "notes": ["A carrier's mass is the harmonic mean over directions.", "The distance to the next band is the least at one k-point, among the states within 0.1 eV of the edge.", "Spin–orbit coupling on its heavy atoms can change the masses markedly.", "Coordinates of k are in the reciprocal axes of the conventional cell.", "The remaining notes are on the crystal's structure and ground state.", "r²SCAN+rVV10 puts Cu's and Ag's filled d levels too high, so such a compound's gap is typically 0.6 to 1.1 eV too narrow, and can close.", "With spin–orbit coupling a gap in r²SCAN+rVV10 is usually too narrow, so it needn't be nearer the real one than the gap without."], "structure": {"cell": {"a": 4.44, "b": 14.531, "c": 10.882}, "sites": [["Ag", "4c", 0, 0.4805, 0.25], ["Sr", "4c", 0, 0.7257, 0.25], ["La", "4a", 0, 0, 0], ["Te", "8f", 0, 0.3483, 0.0644], ["S", "4c", 0, 0.0779, 0.25]], "relaxed_in": "r²SCAN+rVV10", "starting_structure": "a calculated one from the Open Quantum Materials Database"}, "values": {"electron_mass_mₑ": 0.63, "electron_masses_by_direction_mₑ": {"along a": 0.43, "along b": 0.71, "along c": 1.0}, "electron_density_of_states_mass_mₑ": 0.66, "effective_density_of_conduction_states_at_300_K_per_cm3": 1.3e+19, "conduction_bottom_at": "zone-boundary point k = (0, 1, 0)", "distance_to_the_next_conduction_band_eV": 0.33, "hole_mass_mₑ": 0.77, "hole_masses_by_direction_mₑ": {"along a": 0.62, "along c": 0.86, "along b": 0.91}, "hole_density_of_states_mass_mₑ": 0.72, "effective_density_of_valence_states_at_300_K_per_cm3": 1.5e+19, "valence_top_at": "Γ", "distance_to_the_next_valence_band_eV": 0.02}, "ground_state": {"method": "r²SCAN+rVV10", "program": "dft", "energy_above_hull_meV_per_atom": 58, "magnetic_order": "none"}, "run_times": {"this_property": ["r²SCAN+rVV10 single point with band energies, 6 runs (12 atoms, 45 k-points): from 10 s (bands at 42 k-points) to 27 s (bands at 215 k-points) on 16 vCPUs (AMD EPYC), summing to 2.0 min.", "BoltzTraP2, band interpolation and Boltzmann transport (12 atoms, 6 bands, 551 irreducible k-points): 17 s on 4 vCPUs (AMD EPYC).", "Together these used 33 vCPU-minutes."]}}